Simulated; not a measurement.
{"material": "Hf(0001) on Ti₂N(111) (anti-rutile structure)", "family": "metal films on conducting carbides and nitrides", "design": {"metal": "Hf(0001)", "substrate": "Ti2N(111)"}, "interface": "Hf(0001) on Ti₂N(111) (anti-rutile structure)", "metal_structure": "hcp", "model": "A clean film on a clean face, at 0 K. It is strained to a common cell with at least six of its atoms to a layer, and never to a smaller one or a multiple of that, even where the two lattices match, so it usually meets the face at many different sites. The work of adhesion is the work to part them, or twice the metal's surface energy if that is less. The contact angle follows from it by the Young–Dupré equation.", "method": "r²SCAN+rVV10 with PAW at 450 eV, in the DFT code. The learned potential PET-MAD searched for the face's reconstruction and the film's placing, and DFT relaxed the lowest that it found, with the ceramic's lower half held and the film's outer layers rigid. There is no dipole correction. Each material's crystal and surface energy, and an insulator's band edges, were calculated once beforehand, and aren't among this design's timed runs.", "check_against_measurements": {"summary": "The work of adhesion was compared with published wetting, mostly read at second hand (Samsonov 1980, Xiao 1996, Nicholas 1998, Frage 2002, and others). Nearly all is of liquid drops, whose works were divided by 0.78, the median ratio of the liquids' measured tensions to the calculated surface energies. Only six pairs on these crystals were scored, too few for a verdict. Changes between Ag, Cu, Co and Ni on TiN were 0.89 J/m² off, against 1.68 for predicting none. The one change of substrate was 2.7 J/m² off, against a single doubtful angle for Co on ZrN, so the least change is supported only for a change of metal. On TiN and TiC, Ag, Cu, Co and Sn came out 0.5 to 1.2 J/m² too high. Pairs that reacted in the laboratory or were disputed were left out, though some are allowed here, such as Co on TiC. The angle was not scored, and the height is unchecked. Those six are all on the rock salt structure. Two that were found later, Cu on Mo₂C and Ag on Ti₂SnC, were missed by 0.1 and 0.2 J/m². The second was calculated to wet fully, so its value is just twice silver's surface energy. The other structures are unchecked, as are films of Sb, Bi and compounds.", "properties": {"work of adhesion": {"bar": "missed, with an error in a change of 1.30 J/m² where at most 0.45 was allowed, on 4 independent changes where 8 were needed", "least_change_taken_as_resolved": "1.5 J/m²"}}}, "work_of_adhesion_J_per_m2": 3.55, "work_to_part_J_per_m2": 3.55, "work_to_part_before_sides_relax_J_per_m2": 3.98, "work_to_part_by_PET_MAD_J_per_m2": 3.31, "given_back_as_sides_relax_J_per_m2": {"film": 0.31, "ceramic": 0.13}, "contact_angle_degrees": 50, "metal_surface_energy_J_per_m2": 2.17, "ceramic_surface_energy_mean_of_both_faces_J_per_m2": 2.54, "first_layer_above_highest_ceramic_atom_angstrom": 2.28, "first_layer_to_nearest_ceramic_atom": {"Hf–Ti": {"least_angstrom": 2.76, "mean_angstrom": 2.91, "film_atoms": 7, "film_atoms_near_the_least": 7, "near_means_within_angstrom": 0.35}, "Hf–N": {"least_angstrom": 2.24, "mean_angstrom": 2.85, "film_atoms": 7, "film_atoms_near_the_least": 4, "near_means_within_angstrom": 0.35}}, "in_the_top_angstrom_of_a_cell_of_the_bare_face": "2 N and 4 Ti", "area_angstrom2": 64.2, "film_principal_strains": [0.0496, -0.0059], "angle_as_laid_between_film_shortest_in_plane_bond_and_face_shortest_repeat_degrees": 14.5, "k_mesh": [5, 3, 1], "crystals": ["Ti₂N is indexed in P42/mnm, with a = 4.925 Å, c = 3.019 Å, as DFT relaxed it. It started from the Crystallography Open Database's entry 1100031, which PET-MAD relaxed first."], "structure_relaxed_by_PET_MAD": {"cell_angstrom": [[5.776, 0.0, 0.0], [-2.622, 11.114, 0.0], [0.0, 0.0, 28.025]], "elements": ["Ti", "Ti", "Ti", "Ti", "Ti", "Ti", "N", "N", "Ti", "Ti", "N", "N", "Ti", "Ti", "N", "N", "Ti", "Ti", "Ti", "Ti", "Ti", "Ti", "N", "N", "Ti", "Ti", "Ti", "Ti", "Ti", "Ti", "N", "N", "Ti", "Ti", "N", "N", "Ti", "Ti", "Ti", "Ti", "Ti", "Ti", "N", "N", "Ti", "Ti", "N", "N", "Hf", "Hf", "Hf", "Hf", "Hf", "Hf", "Hf", "Hf", "Hf", "Hf", "Hf", "Hf", "Hf", "Hf", "Hf", "Hf", "Hf", "Hf", "Hf", "Hf", "Hf", "Hf", "Hf", "Hf", "Hf", "Hf", "Hf", "Hf"], "positions_angstrom": [[2.951, 2.21, 5.558], [-1.248, 7.767, 5.558], [0.097, 2.614, 5.78], [1.674, 8.171, 5.78], [4.093, 4.924, 5.756], [-0.106, 10.481, 5.756], [1.325, 1.003, 5.5], [2.902, 6.56, 5.5], [1.266, 5.348, 5.914], [2.843, 10.905, 5.914], [4.2, 3.179, 6.795], [0.001, 8.736, 6.795], [1.386, 1.049, 7.736], [2.963, 6.606, 7.736], [1.295, 5.35, 7.95], [2.872, 10.907, 7.95], [4.272, 1.461, 7.94], [0.072, 7.018, 7.94], [2.548, 3.717, 7.915], [-1.65, 9.274, 7.915], [-0.356, 4.132, 8.15], [1.222, 9.689, 8.15], [2.622, 1.981, 9.091], [-1.577, 7.538, 9.091], [1.403, 5.357, 10.003], [3.038, 10.902, 10.014], [2.783, 0.353, 10.407], [4.313, 5.907, 10.371], [0.898, 2.498, 10.156], [2.485, 8.055, 10.103], [-0.284, 4.187, 10.257], [1.337, 9.751, 10.25], [3.767, 3.057, 10.435], [-0.402, 8.627, 10.406], [0.915, 0.876, 11.379], [2.45, 6.489, 11.342], [-0.212, 4.119, 12.343], [1.509, 9.665, 12.315], [2.817, 4.86, 12.506], [-1.212, 10.385, 12.615], [4.94, 1.352, 12.426], [0.655, 6.79, 12.348], [3.824, 3.097, 12.594], [-0.21, 8.606, 12.54], [2.127, 1.998, 12.637], [3.731, 7.67, 12.585], [-1.138, 5.861, 12.635], [3.219, 0.276, 12.634], [6.381, 1.633, 15.09], [9.177, 0.187, 14.873], [6.777, 4.884, 14.938], [9.511, 3.211, 14.875], [6.205, 8.269, 14.816], [9.658, 6.25, 14.985], [3.309, 9.458, 15.047], [7.541, 3.221, 17.467], [10.278, 1.583, 17.499], [7.561, 6.434, 17.432], [4.688, 4.727, 17.472], [7.515, 9.563, 17.508], [4.662, 7.926, 17.496], [7.35, -0.025, 17.474], [6.386, 1.633, 20.011], [9.236, 0.045, 20.011], [6.462, 4.808, 20.011], [9.312, 3.22, 20.011], [6.538, 7.983, 20.011], [9.388, 6.396, 20.011], [3.688, 9.571, 20.011], [7.386, 3.22, 22.525], [10.236, 1.633, 22.525], [7.462, 6.396, 22.525], [4.536, 4.808, 22.525], [7.539, 9.571, 22.525], [4.612, 7.983, 22.525], [7.31, 0.045, 22.525]]}, "structure_relaxed_by_DFT": {"cell_angstrom": [[5.776, 0.0, 0.0], [-2.622, 11.114, 0.0], [0.0, 0.0, 28.025]], "elements": ["Ti", "Ti", "Ti", "Ti", "Ti", "Ti", "N", "N", "Ti", "Ti", "N", "N", "Ti", "Ti", "N", "N", "Ti", "Ti", "Ti", "Ti", "Ti", "Ti", "N", "N", "Ti", "Ti", "Ti", "Ti", "Ti", "Ti", "N", "N", "Ti", "Ti", "N", "N", "Ti", "Ti", "Ti", "Ti", "Ti", "Ti", "N", "N", "Ti", "Ti", "N", "N", "Hf", "Hf", "Hf", "Hf", "Hf", "Hf", "Hf", "Hf", "Hf", "Hf", "Hf", "Hf", "Hf", "Hf", "Hf", "Hf", "Hf", "Hf", "Hf", "Hf", "Hf", "Hf", "Hf", "Hf", "Hf", "Hf", "Hf", "Hf"], "positions_angstrom": [[2.951, 2.21, 5.558], [-1.248, 7.767, 5.558], [0.097, 2.614, 5.78], [1.674, 8.171, 5.78], [4.093, 4.924, 5.756], [-0.106, 10.481, 5.756], [1.325, 1.003, 5.5], [2.902, 6.56, 5.5], [1.266, 5.348, 5.914], [2.843, 10.905, 5.914], [4.2, 3.179, 6.795], [0.001, 8.736, 6.795], [1.386, 1.049, 7.736], [2.963, 6.606, 7.736], [1.295, 5.35, 7.95], [2.872, 10.907, 7.95], [4.272, 1.461, 7.94], [0.072, 7.018, 7.94], [2.548, 3.717, 7.915], [-1.65, 9.274, 7.915], [-0.356, 4.132, 8.15], [1.222, 9.689, 8.15], [2.622, 1.981, 9.091], [-1.577, 7.538, 9.091], [1.393, 5.371, 10.005], [3.018, 10.908, 10.017], [2.75, 0.328, 10.367], [4.298, 5.886, 10.346], [0.903, 2.494, 10.152], [2.503, 8.049, 10.118], [-0.283, 4.185, 10.248], [1.329, 9.741, 10.242], [3.783, 3.034, 10.41], [-0.385, 8.589, 10.388], [0.92, 0.867, 11.37], [2.478, 6.468, 11.342], [-0.223, 4.1, 12.33], [1.483, 9.656, 12.307], [2.815, 4.821, 12.502], [-1.24, 10.36, 12.604], [4.933, 1.32, 12.434], [0.686, 6.771, 12.405], [3.831, 3.065, 12.562], [-0.216, 8.582, 12.512], [2.118, 1.988, 12.621], [3.738, 7.648, 12.584], [-1.124, 5.842, 12.633], [3.189, 0.259, 12.597], [6.402, 1.634, 15.077], [9.153, 0.162, 14.825], [6.769, 4.865, 14.918], [9.479, 3.158, 14.849], [6.184, 8.293, 14.809], [9.644, 6.23, 14.952], [3.279, 9.466, 14.99], [7.567, 3.215, 17.406], [10.267, 1.544, 17.437], [7.564, 6.413, 17.369], [4.702, 4.685, 17.384], [7.529, 9.529, 17.462], [4.684, 7.904, 17.445], [7.381, -0.052, 17.414], [6.389, 1.621, 19.924], [9.239, 0.033, 19.924], [6.465, 4.796, 19.924], [9.315, 3.208, 19.924], [6.541, 7.972, 19.924], [9.392, 6.384, 19.924], [3.691, 9.559, 19.924], [7.39, 3.208, 22.438], [10.24, 1.621, 22.438], [7.466, 6.384, 22.438], [4.54, 4.796, 22.438], [7.542, 9.559, 22.438], [4.616, 7.972, 22.438], [7.314, 0.033, 22.438]]}, "run_times": ["search of a film's placings with PET-MAD (76 atoms): 57 s on 16 vCPUs (AMD EPYC).", "r²SCAN+rVV10 relaxation of a slab, 5 runs (28 to 76 atoms): 60 to 472 s each on 16 vCPUs (AMD EPYC, Intel Xeon)."]}